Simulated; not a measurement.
{"formula": "RuAs2", "space_group": "Pnnm", "property": "relaxed structure and ground state", "method": {"name": "PBEsol", "program": "dft", "in_general": "The crystal is relaxed with density functional theory in a plane-wave PAW code, using PBEsol, a GGA functional, with spin. DFT starts from a learned potential's guess (PET-MAD or PET-OMat) where that lies near the starting structure, and from the starting structure too where the guess goes far. A few collinear magnetic orders are tried wherever a moment survives, and the relaxation keeps the starting symmetry unless such an order lowers it. All this is at 0 K, for perfectly ordered crystals, without zero-point energy, spin–orbit coupling, a Hubbard U or long-range dispersion forces."}, "values": {"volume_Å3_per_atom": 16.54, "density_g_per_cm3": 8.4, "formation_energy_eV_per_atom": -0.422, "band_gap_eV": 0.44, "least_direct_gap_eV": 0.8, "magnetic_order": "none"}, "structure": {"cell": {"a": 5.427, "b": 6.166, "c": 2.966}, "sites": [["Ru", "2a", 0, 0, 0], ["As", "4g", 0.1707, 0.365, 0]], "relaxed_in": "PBEsol", "starting_structure": "a measured one from the Crystallography Open Database", "before_relaxation": {"space_group": "Pnnm", "cell": {"a": 5.428, "b": 6.183, "c": 2.968}, "sites": [["Ru", "2a", 0, 0, 0], ["As", "4g", 0.17, 0.3666, 0]]}}, "measured": ["Measured at an unlisted temperature: a = 5.428 Å, b = 6.183 Å and c = 2.968 Å (Acta Chemica Scandinavica A 31, 253, 1977; COD 9009914). The relaxed volume is 0.4% smaller. In the measured cell, the relaxed fractional coordinates put every atom within 0.02 Å of its measured place."], "notes_on_the_results": {"notes": ["Relaxed RuAs₂: space group Pnnm, 6 atoms in the primitive cell, 16.54 Å³ per atom, 8.40 g/cm³", "Neighbours: Ru has 6 As (2 at 2.43 and 4 at 2.47 Å) and 2 Ru at 2.97 Å [RuAs₆ octahedron, angles 74 to 106°]. As has 3 Ru (1 at 2.43 and 2 at 2.47 Å) and 1 As at 2.49 Å.", "Formation energy: −0.422 eV per atom, from hcp Ru (space group P6_3/mmc) and grey As (space group R-3m).", "Magnetism: no moments survive from a start with parallel spins.", "Band gap (PBEsol): 0.44 eV, indirect, from a point near k = (0.5, 0.5, 0.16) to a point near k = (0, 0, 0.25). The least direct gap is 0.80 eV, at a point near k = (0, 0.25, 0.26). Here k is in the reciprocal axes of the conventional cell."]}, "run_times": {"this_calculation": ["PBEsol single point, 3 runs (6 atoms): from 4 s (90 k-points, spin-polarised) to 5 s (360 k-points) on 4 vCPUs (AMD EPYC), summing to 14 s.", "PBEsol relaxation (6 atoms, 168 k-points, 6 steps): 6 s on 4 vCPUs (AMD EPYC).", "PBEsol single point with band energies, 4 runs (6 atoms, 224 k-points): from 3 s (bands at 10 k-points) to 7 s (bands at 228 k-points) on 4 vCPUs (AMD EPYC), summing to 18 s.", "Together these used 2.5 vCPU-minutes."]}}